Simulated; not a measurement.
{"formula": "FeSi4As4", "space_group": "P1", "property": "point defect", "of": {"defect": "Te on As's site", "site": ["As", "1a", 0.3335, 0.2321, 0.7744]}, "method": {"name": "r²SCAN supercell at one k-point, searched from several starting structures in PBEsol, corrected for its size, and set against HSE06's band edges", "program": "VASP 6.6.1, with our DFT code for the band edges and the permittivity, and pydefect 0.10.1 for the correction"}, "notes": ["The remaining notes are on the crystal's structure and ground state.", "r²SCAN puts the magnetic metals Cr, Fe and Co too low in energy beside many of their compounds, so one that has been made can seem unstable, most of all where that element is among its competing phases.", "The gap in r²SCAN is typically 20 to 30% too narrow, by our tests."], "caution": "Some of these results are doubtful; see the notes after them.", "structure": {"cell": {"a": 5.073, "b": 5.781, "c": 6.3, "alpha": 85.16, "beta": 68.42, "gamma": 70.17}, "sites": [["Fe", "1a", 0, 0, 0], ["Si", "1a", 0.2402, 0.3536, 0.4351], ["Si", "1a", 0.3345, 0.6206, 0.8926], ["Si", "1a", 0.6936, 0.7943, 0.2132], ["Si", "1a", 0.8551, 0.98, 0.7082], ["As", "1a", 0.1617, 0.0223, 0.3142], ["As", "1a", 0.3335, 0.2321, 0.7744], ["As", "1a", 0.6372, 0.4163, 0.1194], ["As", "1a", 0.7621, 0.6573, 0.5694]], "relaxed_in": "r²SCAN", "starting_structure": "a calculated one from the Alexandria database"}, "values": {"host_band_gap_eV": 1.75, "stable_charges": [1, -1], "further_charges_may_be_stable": true, "transition_levels": [{"charges": "+1/-1", "above_valence_band_eV": 1.68, "below_conduction_band_eV": 0.06}], "formation_energy_with_fermi_level_at_valence_band_top_eV": {"+1": -0.2, "-1": 3.16}, "formation_energy_with_fermi_level_in_mid_gap_eV": 0.67, "growth_for_these_energies": {"favours_the_defect": "most", "chemical_potentials_from_elements_at_0_K_eV": {"Te": -0.04, "As": -0.04}, "in_equilibrium_with": ["the phases into which the crystal would decompose, in its place", "solid SiAs₂ from the Materials Project", "solid FeSi₂ from the Materials Project", "solid FeAs₂ from the Materials Project", "solid Si₂Te₃ from our own calculations"]}}, "ground_state": {"method": "r²SCAN", "program": "our DFT code", "energy_above_hull_meV_per_atom": 82, "magnetic_order": "none"}, "notes_on_the_results": {"notes": ["Charges from +1 to −1 were calculated, in a supercell of 54 atoms whose images lie 9.8 Å apart. There, at one mean-value k-point, away from Γ, VASP relaxed 13 defect structures with PBEsol, and then, with r²SCAN, the best at each charge that the defect held. A relaxation stops, often at its first step in the second functional, once it is predicted to gain under 4 meV more in the first or 8 meV in the second, and that gain is counted. One that runs out of steps may have up to 50 meV left. The size correction (after Kumagai and Oba) uses a static permittivity of 18 to 21 by axis. Of three sites it is on the one that is lowest at a charge of +1, by 0.06 and 0.28 eV in PBEsol. Its other charges were started only there, and on another site its levels may differ. Of the four sites that As has, only three were calculated.", "Aligned by the mean electrostatic potential, HSE06's valence-band top lies 0.50 eV below r²SCAN's, and its conduction-band bottom 0.06 eV above r²SCAN's, whose gap is 1.18 eV with the supercell's settings. Unless it is said below, a deep level stays put while those edges move, so its depth changes by that edge's shift.", "The level (+1/−1) takes more than one electron at once, but there the charge 0 lies 0.03 eV higher by a hydrogen-like estimate, so near that a negative U isn't shown.", "At a charge of +1, it has 3 Si at 2.53 to 2.63 Å and 1 Fe at 2.56 Å, where As had 3 Si at 2.36 to 2.44 Å and 1 Fe at 2.48 Å. At a charge of −1, it has 3 Si at 2.57 to 3.01 Å and 1 Fe at 2.60 Å, where As had 3 Si at 2.36 to 2.44 Å and 1 Fe at 2.48 Å, and one Si atom has moved 0.8 Å away from the defect's site.", "These energies put the crystal 82 meV per atom above its competing phases of other formulas, so it is taken as level with them, which narrows the chemical potentials' range or fixes them.", "With the Fermi level less than 0.20 eV above the valence-band top its energy is below zero, so it would form until it had pushed the Fermi level back. No growth is in equilibrium with so unstable a crystal. Its own atoms' chemical potentials are on average 0.08 eV higher than those that are used, and one element's may be many times that, which would shift the formation energies, but not the levels.", "The level (+1/−1) lies so near the conduction-band bottom that the charge −1 may not be stable. Only the nearest neighbours are listed, so longer bonds may be left out. HSE06 may make the gap of a non-magnetic compound of Fe far too wide, as it does pyrite's by over 1 eV, so levels may lie nearer one edge or both than is given. The edges' error also passes into the formation energies of charged states, and of those with a shallow or localised carrier."], "on_the_method": {"known_error": "Twenty donors' levels were 0.15 eV from measured ones on average, but the seven deeper than 0.1 eV were 0.4 off and the worst 1.4; formation energies were 0.5 eV off for Schottky and Frenkel pairs, nearly all in halides, and a like calculation of neutral oxygen vacancies was 0.8 eV off."}}, "run_times": {"this_property": ["Our DFT code, r²SCAN single point (9 atoms, 75 k-points): 14 s on 4 vCPUs (AMD EPYC).", "Our DFT code, HSE06 single point with band energies (9 atoms, 120 k-points, bands at 8 k-points): 4.3 min on 16 vCPUs (AMD EPYC).", "Our DFT code, r²SCAN single point with band energies (9 atoms, 150 k-points, bands at 4 k-points): 14 s on 4 vCPUs (AMD EPYC).", "Our DFT code, r²SCAN DFPT Γ-point phonons, permittivity and Born charges with their ground state (9 atoms, 150 k-points, further k-points of its own for the field's response): 55 s on 16 vCPUs (AMD EPYC).", "pydefect, finite-size charge corrections, 12 runs: 2 s each on 4 vCPUs (AMD EPYC), summing to 24 s.", "Its runs, timed or not, include those on the perfect crystal, and any on an element, but not those behind its hull of competing phases."]}}